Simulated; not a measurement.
{"formula": "ZrGeSe3S", "space_group": "Cmc2_1", "property": "band gap", "method": {"name": "HSE06, without phonons or spin–orbit coupling, but for the values that name the coupling", "program": "dft", "known_error": "In our tests on 150 semiconductors to which it gave 1 to 4 eV, HSE06 missed the measured gap by 0.3 eV on average, and was up to about 1 eV too narrow in ionic ones."}, "notes": ["Coordinates of k are in the reciprocal axes of the conventional cell."], "structure": {"cell": {"a": 3.7, "b": 14.891, "c": 10.46}, "sites": [["Zr", "4a", 0, 0.1506, 0], ["Ge", "4a", 0, 0.2769, 0.2042], ["Se", "4a", 0, 0.1158, 0.7324], ["Se", "4a", 0, 0.2228, 0.4255], ["Se", "4a", 0, 0.4842, 0.4804], ["S", "4a", 0, 0.4042, 0.6603]], "relaxed_in": "r²SCAN+rVV10", "starting_structure": "a calculated one from the Open Quantum Materials Database"}, "values": {"band_gap_eV": 1.27, "gap_type": "indirect", "valence_top_at": "zone-boundary point k = (0, 1, 0)", "conduction_bottom_at": "zone-boundary point k = (0, 0, 0.5)", "least_direct_gap_eV": 1.34, "least_direct_gap_at": "zone-boundary point k = (0, 1, 0)", "band_gap_with_spin_orbit_eV": 1.25}, "ground_state": {"method": "r²SCAN+rVV10", "program": "dft", "energy_above_hull_meV_per_atom": 52, "band_gap_eV": 0.88, "magnetic_order": "none"}, "notes_on_the_results": {"notes": ["The gap with spin–orbit coupling is HSE06's, less the 0.02 eV that the coupling takes from the gap in r²SCAN on this structure."]}, "run_times": {"this_property": ["HSE06 single point with band energies (12 atoms, 81 k-points, bands at 2 k-points): 1.7 min on 16 vCPUs (AMD EPYC).", "r²SCAN single point, 2 runs (12 atoms): 11 s (48 k-points) and 27 s (144 k-points) on 4 vCPUs (AMD EPYC).", "r²SCAN single point with band energies (12 atoms, 96 k-points, bands at 100 k-points): 16 s on 16 vCPUs (AMD EPYC).", "r²SCAN single point with band energies (12 atoms, 96 k-points, bands at 8 k-points): 26 s on 4 vCPUs (AMD EPYC).", "r²SCAN+SOC single point with band energies (12 atoms, 81 k-points, with a search for the band edges): 5.8 min on 16 vCPUs (AMD EPYC).", "Together these used 2.1 vCPU-hours.", "Of these, the runs added for a study of the band edges with spin–orbit coupling used 1.7 vCPU-hours."]}}